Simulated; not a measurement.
{"formula": "V6CoNi", "space_group": "Pm-3", "property": "Bader charges", "method": {"name": "r²SCAN, with Bader's analysis of the density", "program": "our DFT code", "known_error": "In our tests on over 100 crystals, our DFT code's and VASP's mean charges of an element differed by 0.01 e in the median, and by about 0.3 e at most, in perchlorates, where our DFT code's match a calculation with all the electrons."}, "notes": ["A Bader charge is not an oxidation state: in a salt it's usually smaller, and in an alloy it also counts how the atoms share the space.", "Our own script averages the atoms' charges, and gives any maximum of the density on a bond between two like atoms of a non-metal or metalloid to those atoms.", "Electrons between the atoms, as in an electride, count as an atom's unless the density has a maximum there.", "The remaining notes are on the crystal's structure and ground state.", "r²SCAN puts the magnetic metals Cr, Fe and Co too low in energy beside many of their compounds, so one that has been made can seem unstable, most of all where that element is among its competing phases."], "values": {"mean_charges_e": {"V": 0.52, "Co": -1.62, "Ni": -1.53}, "mean_basin_volumes_Å3": {"V": 11.2, "Co": 16.1, "Ni": 15.7}}, "structure": {"cell": {"a": 4.625}, "sites": [["V", "6f", 0.249, 0, 0.5], ["Co", "1a", 0, 0, 0], ["Ni", "1b", 0.5, 0.5, 0.5]], "relaxed_in": "r²SCAN", "starting_structure": "a calculated one from the Materials Project"}, "ground_state": {"method": "r²SCAN", "program": "our DFT code", "energy_above_hull_meV_per_atom": 3, "magnetic_order": "none"}, "run_times": {"this_property": ["Our DFT code, r²SCAN single point with Bader charges (8 atoms, 864 k-points): 17 s on 4 vCPUs (AMD EPYC)."]}}